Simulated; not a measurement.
{"material": "amorphous SiO₂/largely crystalline HfO₂ with an oxide layer of 75% Te and 25% Sr", "family": "dipole layers between amorphous silica and largely crystalline hafnia", "design": {"dopant": "Sr", "codopant": "Te", "share": 75}, "added_cations_1e14_per_cm2": {"Sr": 1.81, "Te": 5.44}, "method": "Learned potentials made this structure. NEP89 quenched the two films, and PET-MAD relaxed them, and then, with every mass set to 25 u, melted the middle of the stack at 5000 K, held it at 3200 K for 4.5 ps, cooled it to 1400 K in 9 ps and then to 100 K, and relaxed it. r²SCAN at 500 eV (PAW, Γ point, dipole correction) then relaxed it for up to 12 steps, towards 0.12 eV/Å. Atoms tagged 0 stayed where the potentials put them, and those tagged 2 moved as one body. The undoped stacks' and crystalline oxides' values were calculated beforehand in the DFT code, with the same PAW files. A threshold shift is the vacuum step of a blank, which is the same stack with a layer of HfO₂, less this stack's.", "check_against_measurements": "This method missed its check: for six elements, differences between mean shifts were 0.32 V off, where 0.25 was allowed and predicting no change gives 0.44. That supports a large change's direction, and not its size. The other quantities are unchecked. Measured with Sr alone, in other stacks: the most negative of five caps of unknown dose (Kirsch et al., Applied Physics Letters, 2008), whose shifts were 0.25 to 0.6 V in size (Sivasubramani et al., VLSI Symposium 2007). No measured shift was compared for Te.", "limits": "There is no silicon channel, gate metal or fixed charge, and the layer was put at the interface by hand. The potentials have no explicit long-range electrostatics. PET-MAD's energies favour large dipoles more than r²SCAN's do, so it probably exaggerates differences between layers. The slab's free faces can set its gap. The melt's height is fixed by an assumed volume for each oxide, which the added thickness mostly repeats.", "note": "This is one small glass. Its step scatters from glass to glass by 0.6 to 1.2 V, depending on the layer, so only the mean of many is a prediction. A state's shares are as the DFT code divides it among the atoms, and another division would give other shares.", "zero_of_the_shifts": "The blank only adds HfO₂ to HfO₂, which should shift nothing, yet its vacuum step lies 0.26 ± 0.05 V from that of the stack with no layer, for an unknown cause. So the zero of these shifts is unsure by about that much, and those from the blank were mostly more negative than the measured ones.", "threshold_shift_of_all_cells_V": {"mean": -0.873, "standard_error": 0.079, "cells": 127, "mean_from_the_stack_with_no_layer": -0.61}, "r2SCAN": {"vacuum_step_hafnia_less_silica_eV": -1.194, "slab_gap_eV": 0.651, "highest_filled_state_shares": {"Si": 0.02, "O": 0.31, "Hf": 0.0, "Sr": 0.01, "Te": 0.67}, "lowest_empty_state_shares": {"Si": 0.01, "O": 0.66, "Hf": 0.08, "Sr": 0.0, "Te": 0.25}, "threshold_shift_V": -0.672, "largest_force_left_eV_per_angstrom": 0.5, "dopants": {"Sr": {"effective_coordination_number": 5.85, "oxygen_bond_angstrom": 2.538, "share_of_its_oxygens_on_Si": 0.64, "share_of_its_oxygens_on_Hf": 0.64}, "Te": {"effective_coordination_number": 3.48, "oxygen_bond_angstrom": 1.945, "share_of_its_oxygens_on_Si": 0.38, "share_of_its_oxygens_on_Hf": 0.57}}, "Si_O_Si_bridges": 40, "oxygens_on_one_Si": 16, "O_O_bonds": 0}, "structure_from_the_learned_potentials": {"cell_angstrom": [10.5, 10.5, 30.0], "elements": "Si O O O O Si O Si O O O O O O O O Si O O O O Si Si O Si Si Si Si O O O O O O O O O Si O O O Si Si O O O Si O Si Si Si Si O O Si O O O O O O O Si Si O O Si Si O Si O O O O O O O Hf O O O O O O Hf Hf Hf Hf Hf Hf Hf O O Hf Hf Hf Hf Hf Hf Hf Hf Hf Hf O O O O O Hf O O O Hf O O Hf O O O O O O O O O O O O O Hf O O Hf O O O O O Hf O O O O O Sr O O Te O O Sr O O O O O O O O Te Te O O Te Te Te", "tags": "0000011001100101111111111000100010000001101111100111010010010100111111102211121211121211122221211111122122122111212211122212221222112222111221121111111111111111111111", "positions_angstrom": [[9.438, 1.567, 7.467], [3.667, 6.087, 7.626], [10.252, 8.343, 5.846], [7.912, 2.169, 7.62], [0.241, 3.894, 8.748], [2.114, 1.373, 14.768], [2.561, 7.538, 14.495], [0.986, 3.529, 7.375], [6.335, 0.138, 7.381], [4.189, 8.848, 12.996], [3.895, 0.624, 11.58], [3.45, 8.221, 9.15], [4.907, 9.695, 5.489], [10.297, 0.853, 11.381], [9.073, 8.654, 8.346], [7.09, 7.8, 12.996], [7.585, 6.391, 13.725], [8.394, 10.141, 12.536], [1.154, 6.146, 12.371], [5.974, 1.701, 16.529], [2.453, 10.399, 15.345], [7.451, 8.962, 11.933], [8.937, 1.132, 12.24], [3.36, 2.166, 15.459], [9.605, 4.683, 9.602], [6.342, 1.71, 7.736], [2.511, 9.424, 8.559], [1.383, 8.343, 6.05], [0.698, 1.948, 15.306], [2.467, 2.821, 7.497], [5.47, 8.047, 7.43], [5.261, 2.635, 6.92], [6.181, 4.045, 11.08], [9.355, 0.16, 6.686], [1.267, 4.969, 6.7], [10.402, 2.577, 6.611], [9.43, 6.233, 9.086], [3.481, 10.419, 5.901], [10.253, 1.352, 8.861], [1.681, 10.236, 9.682], [5.289, 6.364, 9.589], [2.72, 5.62, 6.38], [3.575, 4.746, 17.559], [8.194, 3.903, 9.496], [6.143, 2.085, 9.32], [6.097, 9.786, 11.588], [10.336, 5.192, 12.6], [7.583, 8.795, 6.101], [6.082, 9.27, 6.566], [2.942, 1.932, 11.846], [4.894, 10.295, 12.565], [9.287, 7.756, 9.666], [2.229, 6.995, 5.616], [0.155, 8.052, 10.499], [9.071, 9.065, 6.757], [2.196, 9.582, 5.331], [7.882, 2.002, 11.341], [1.453, 8.596, 7.656], [3.56, 4.339, 5.713], [8.065, 8.194, 10.634], [3.37, 10.364, 7.542], [8.951, 6.357, 17.429], [4.518, 7.212, 8.439], [3.714, 2.834, 6.4], [1.904, 2.098, 10.581], [10.048, 4.566, 11.139], [10.083, 2.912, 14.598], [7.124, 2.974, 10.286], [2.07, 1.535, 13.159], [0.764, 1.036, 10.098], [3.803, 3.271, 12.104], [3.457, 1.497, 5.47], [0.26, 9.791, 22.642], [3.764, 2.017, 22.851], [7.734, 6.885, 15.266], [7.414, 0.741, 18.757], [5.477, 0.592, 20.374], [7.263, 0.545, 24.231], [9.477, 3.742, 15.842], [7.258, 9.791, 22.644], [0.412, 6.046, 18.887], [5.492, 3.422, 21.04], [2.089, 5.906, 20.706], [5.51, 6.952, 24.662], [7.168, 4.601, 20.528], [3.762, 0.543, 24.23], [0.068, 4.988, 17.095], [7.275, 9.943, 20.512], [2.015, 7.411, 19.291], [2.011, 8.382, 23.127], [9.011, 3.135, 23.147], [9.009, 4.509, 24.616], [2.012, 1.695, 24.666], [9.027, 7.276, 19.366], [5.511, 8.382, 23.127], [0.28, 10.066, 20.438], [9.001, 2.05, 19.388], [4.463, 0.445, 15.961], [5.521, 7.35, 19.273], [3.752, 4.619, 20.541], [3.764, 9.991, 20.52], [7.26, 5.801, 24.241], [3.76, 5.802, 24.241], [7.124, 5.942, 18.981], [9.01, 6.951, 24.662], [5.509, 9.756, 24.594], [7.315, 8.478, 19.113], [2.009, 4.509, 24.616], [5.512, 3.134, 23.148], [3.696, 5.997, 18.674], [5.584, 8.631, 21.021], [8.962, 0.635, 20.858], [0.26, 5.801, 24.24], [5.385, 5.909, 20.697], [3.759, 4.542, 22.662], [0.262, 0.545, 24.23], [7.415, 3.324, 18.962], [6.5, 5.244, 13.655], [2.12, 0.547, 20.29], [0.26, 4.543, 22.66], [5.51, 4.51, 24.615], [7.261, 4.544, 22.661], [4.191, 0.532, 18.012], [0.261, 2.02, 22.851], [9.014, 9.754, 24.595], [2.01, 6.951, 24.66], [1.978, 3.406, 20.971], [3.761, 7.265, 22.845], [0.26, 7.265, 22.843], [9.011, 8.38, 23.127], [9.033, 5.82, 20.707], [9.051, 3.328, 21.026], [2.013, 3.134, 23.147], [9.012, 1.694, 24.669], [7.26, 7.264, 22.844], [7.263, 2.019, 22.852], [10.443, 0.782, 18.817], [9.036, 6.006, 13.065], [0.344, 4.669, 20.513], [5.514, 1.694, 24.669], [2.012, 9.756, 24.595], [1.985, 8.62, 21.003], [8.999, 8.611, 21.016], [3.756, 9.79, 22.642], [1.934, 1.983, 18.293], [2.148, 7.754, 17.223], [0.208, 8.524, 19.11], [1.308, 8.038, 12.066], [0.266, 3.985, 13.573], [5.896, 7.176, 17.194], [5.399, 3.344, 14.541], [5.204, 0.634, 13.906], [0.217, 8.626, 13.381], [3.817, 3.568, 18.722], [3.806, 8.509, 19.173], [2.017, 4.485, 17.126], [4.626, 4.779, 16.375], [9.147, 1.952, 13.637], [0.452, 6.319, 15.601], [7.143, 5.832, 16.832], [1.099, 8.078, 15.722], [4.813, 8.985, 15.731], [10.396, 3.553, 18.763], [4.484, 7.673, 14.498], [4.501, 4.922, 10.893], [5.748, 1.788, 18.549]]}, "structure_after_r2SCAN": {"cell_angstrom": [10.5, 10.5, 30.0], "elements": "Si O O O O Si O Si O O O O O O O O Si O O O O Si Si O Si Si Si Si O O O O O O O O O Si O O O Si Si O O O Si O Si Si Si Si O O Si O O O O O O O Si Si O O Si Si O Si O O O O O O O Hf O O O O O O Hf Hf Hf Hf Hf Hf Hf O O Hf Hf Hf Hf Hf Hf Hf Hf Hf Hf O O O O O Hf O O O Hf O O Hf O O O O O O O O O O O O O Hf O O Hf O O O O O Hf O O O O O Sr O O Te O O Sr O O O O O O O O Te Te O O Te Te Te", "tags": "0000011001100101111111111000100010000001101111100111010010010100111111102211121211121211122221211111122122122111212211122212221222112222111221121111111111111111111111", "positions_angstrom": [[9.438, 1.567, 7.467], [3.667, 6.087, 7.626], [10.252, 8.343, 5.846], [7.912, 2.169, 7.62], [0.241, 3.894, 8.748], [2.138, 1.343, 14.624], [2.691, 7.466, 14.343], [0.986, 3.529, 7.375], [6.335, 0.138, 7.381], [4.188, 8.928, 12.869], [3.932, 0.681, 11.415], [3.45, 8.221, 9.15], [4.907, 9.695, 5.489], [10.285, 0.799, 11.349], [9.073, 8.654, 8.346], [7.052, 7.821, 12.91], [7.766, 6.507, 13.62], [8.372, 10.115, 12.5], [1.253, 6.068, 12.214], [5.972, 1.814, 16.446], [2.516, 10.429, 15.346], [7.445, 8.97, 11.832], [8.925, 1.1, 12.175], [3.428, 2.167, 15.192], [9.573, 4.669, 9.566], [6.342, 1.71, 7.736], [2.511, 9.424, 8.559], [1.383, 8.343, 6.05], [0.756, 1.962, 15.207], [2.467, 2.821, 7.497], [5.47, 8.047, 7.43], [5.261, 2.635, 6.92], [6.132, 3.983, 11.183], [9.355, 0.16, 6.686], [1.267, 4.969, 6.7], [10.402, 2.577, 6.611], [9.43, 6.233, 9.086], [3.481, 10.419, 5.901], [10.253, 1.352, 8.861], [1.678, 10.214, 9.692], [5.333, 6.439, 9.593], [2.72, 5.62, 6.38], [3.764, 4.542, 17.224], [8.135, 3.934, 9.486], [6.137, 2.08, 9.319], [6.117, 9.792, 11.416], [10.399, 5.186, 12.493], [7.583, 8.795, 6.101], [6.082, 9.27, 6.566], [2.908, 1.927, 11.759], [4.919, 10.328, 12.363], [9.305, 7.746, 9.641], [2.229, 6.995, 5.616], [0.164, 8.045, 10.481], [9.071, 9.065, 6.757], [2.196, 9.582, 5.331], [7.878, 1.998, 11.315], [1.453, 8.596, 7.656], [3.56, 4.339, 5.713], [8.078, 8.16, 10.598], [3.37, 10.364, 7.542], [9.074, 6.192, 17.184], [4.518, 7.212, 8.439], [3.714, 2.834, 6.4], [1.861, 2.111, 10.521], [10.023, 4.501, 11.097], [10.087, 2.868, 14.483], [7.078, 2.995, 10.296], [2.037, 1.334, 13.023], [0.752, 1.016, 10.078], [3.672, 3.258, 12.169], [3.457, 1.497, 5.47], [0.315, 9.754, 22.312], [3.819, 1.98, 22.52], [8.002, 7.055, 15.141], [7.386, 0.634, 18.441], [5.483, 0.787, 20.026], [7.318, 0.508, 23.901], [9.473, 3.672, 15.74], [7.314, 9.753, 22.314], [0.508, 5.928, 18.621], [5.529, 3.396, 20.744], [2.178, 5.844, 20.431], [5.566, 6.914, 24.332], [7.19, 4.57, 20.254], [3.817, 0.506, 23.9], [0.203, 4.89, 16.847], [7.37, 9.843, 20.19], [2.09, 7.306, 19.0], [2.066, 8.345, 22.797], [9.067, 3.098, 22.816], [9.065, 4.472, 24.286], [2.068, 1.658, 24.336], [9.108, 7.17, 19.048], [5.567, 8.344, 22.796], [0.333, 9.985, 20.118], [9.015, 1.938, 19.04], [4.549, 0.474, 15.643], [5.619, 7.252, 18.924], [3.829, 4.534, 20.258], [3.792, 9.914, 20.172], [7.316, 5.764, 23.911], [3.816, 5.765, 23.91], [7.198, 5.802, 18.661], [9.066, 6.913, 24.332], [5.565, 9.719, 24.263], [7.398, 8.363, 18.803], [2.064, 4.472, 24.285], [5.567, 3.096, 22.817], [3.839, 5.716, 18.41], [5.636, 8.703, 20.645], [9.013, 0.604, 20.532], [0.316, 5.764, 23.91], [5.471, 5.896, 20.434], [3.814, 4.504, 22.331], [0.317, 0.508, 23.9], [7.103, 3.075, 18.699], [6.789, 5.278, 13.797], [2.159, 0.479, 19.923], [0.315, 4.506, 22.33], [5.566, 4.472, 24.285], [7.317, 4.506, 22.33], [4.29, 0.548, 17.821], [0.317, 1.983, 22.521], [9.069, 9.717, 24.264], [2.065, 6.914, 24.33], [2.081, 3.339, 20.566], [3.816, 7.228, 22.515], [0.315, 7.227, 22.513], [9.067, 8.343, 22.797], [9.103, 5.766, 20.417], [9.022, 3.274, 20.642], [2.068, 3.096, 22.816], [9.067, 1.656, 24.338], [7.316, 7.227, 22.514], [7.318, 1.982, 22.522], [10.437, 0.681, 18.482], [9.178, 6.169, 12.887], [0.406, 4.582, 20.205], [5.569, 1.657, 24.339], [2.067, 9.719, 24.265], [2.077, 8.597, 20.667], [9.052, 8.591, 20.668], [3.812, 9.753, 22.312], [1.944, 1.853, 17.93], [2.221, 7.496, 16.964], [0.294, 8.414, 18.813], [1.431, 7.945, 11.906], [0.25, 3.972, 13.494], [5.967, 7.059, 16.875], [5.311, 3.474, 13.979], [5.296, 0.667, 13.711], [0.421, 8.535, 13.3], [4.296, 3.25, 18.344], [3.882, 8.387, 18.848], [2.172, 4.219, 17.036], [4.677, 4.732, 15.972], [9.156, 1.883, 13.59], [0.596, 6.161, 15.317], [7.271, 5.785, 16.427], [1.17, 7.94, 15.482], [4.884, 9.01, 15.528], [10.393, 3.447, 18.469], [4.586, 7.686, 14.279], [4.43, 4.927, 10.731], [5.76, 1.738, 18.31]]}, "run_times": ["melt and quench of 2 cells with the learned potential PET-MAD, 64 runs (166 atoms): 2,461 to 4,590 s each on 4 vCPUs (AMD EPYC, Intel Xeon).", "r²SCAN relaxation, 128 runs (166 atoms): 135 to 1,340 s each on 16 vCPUs (AMD EPYC, Intel Xeon).", "HSE06 single point, 3 runs (166 atoms): 553 to 999 s each on 16 vCPUs (AMD EPYC, Intel Xeon)."]}